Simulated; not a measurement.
{"formula": "NaMn2Cr3S8", "space_group": "R3m", "property": "Bader charges", "method": {"name": "r²SCAN, with Bader's analysis of the density", "program": "our DFT code", "known_error": "In our tests on over 100 crystals, our DFT code's and VASP's mean charges of an element differed by 0.01 e in the median, and by about 0.3 e at most, in perchlorates, where our DFT code's match a calculation with all the electrons."}, "notes": ["Sites are numbered by element in the order of the structure's list, and are given only where an element's atoms differ by 0.05 e or more.", "A Bader charge is not an oxidation state: in a salt it's usually smaller, and in an alloy it also counts how the atoms share the space.", "Our own script averages the atoms' charges, and gives any maximum of the density on a bond between two like atoms of a non-metal or metalloid to those atoms.", "The remaining notes are on the crystal's structure and ground state.", "r²SCAN can choose the wrong magnetic order, or give one to a crystal that really has none."], "caution": "The crystal's structure or ground state is in some doubt; see the notes after the results.", "values": {"mean_charges_e": {"Na": 0.83, "Mn": 1.3, "Cr": 1.42, "S": -0.96}, "charges_of_unlike_sites_e": {"Mn1": 1.24, "Mn2": 1.37, "S1": -1.06, "S2": -0.96, "S3": -0.88, "S4": -1.01}, "mean_basin_volumes_Å3": {"Na": 8.8, "Mn": 12.1, "Cr": 9.9, "S": 25.4}}, "structure": {"cell": {"a": 7.228, "c": 17.616}, "sites": [["Na", "3a", 0, 0, 0], ["Mn", "3a", 0, 0, 0.2514], ["Mn", "3a", 0, 0, 0.6256], ["Cr", "9b", 0.1693, 0.8307, 0.4574], ["S", "3a", 0, 0, 0.3863], ["S", "3a", 0, 0, 0.858], ["S", "9b", 0.142, 0.858, 0.7118], ["S", "9b", 0.1822, 0.8178, 0.2049]], "relaxed_in": "r²SCAN", "starting_structure": "a calculated one from the Alexandria database"}, "ground_state": {"method": "r²SCAN", "program": "our DFT code", "energy_above_hull_meV_per_atom": 56, "magnetic_order": "ferrimagnetic", "kind_of_order_is_decided_in_this_method": false}, "notes_on_the_results": {"notes": ["The remaining notes are on the crystal's structure and ground state.", "Calculated moments can open a gap as narrow as this crystal's in one that is really a metal, as r²SCAN's do in TaSe₂, though a real gap may also be wider."]}, "run_times": {"this_property": ["Our DFT code, r²SCAN single point with Bader charges (14 atoms, 196 k-points, spin-polarised): 49 s on 16 vCPUs (Intel Xeon)."]}}